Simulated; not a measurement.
{"formula": "MgNi4O8", "space_group": "R-3m", "property": "surface energy and band edges", "of": {"face": "(0 1 -1 2)", "terminations": ["2 O, with MgNi2 at 0.17 Å beneath it as cut", "O, with Ni2O2 at 0.15 Å beneath it as cut"]}, "method": {"name": "r²SCAN+U (U = 2.4 eV on Ni) on a slab, with HSE06 for the band edges that are marked so", "program": "dft"}, "notes": ["The cut breaks 12.1 Ni–O (1.87 to 2.02 Å) and 3.0 Mg–O (2.08 Å) bonds per nm², for the two new faces together.", "The slab's two sides differ, so its energy and stress are their means, and any pair of numbers is in the order of the terminations.", "With a U, the d or f electrons at a face may have several states, and no other was sought.", "The slab is bare and stoichiometric. A learned potential (PET-OMat) chose its cut and starting positions, from which r²SCAN+U relaxed it, with its middle held.", "The remaining notes are on the crystal's structure and ground state.", "In our tests on oxides of divalent Mn or Ni, the gap in r²SCAN with a U was mostly too narrow, by up to 1.8 eV.", "r²SCAN+U can choose the wrong magnetic order, or give one to a crystal that really has none."], "caution": "Some of these results are doubtful; see the notes after them.", "values": {"mean_surface_energy_J_per_m2": null, "ionisation_energy_eV": null, "electron_affinity_eV": null}, "structure": {"cell": {"a": 5.65, "c": 14.648}, "sites": [["Mg", "3a", 0, 0, 0], ["Ni", "3b", 0, 0, 0.5], ["Ni", "9d", 0.5, 0, 0.5], ["O", "6c", 0, 0, 0.2312], ["O", "18h", 0.154, 0.846, 0.098]], "relaxed_in": "r²SCAN+U (U = 2.4 eV on Ni)", "starting_structure": "a calculated one from the Materials Project", "slab": {"atoms": 78, "thickness_A": 24.4, "surface_cell": {"a": 5.65, "b": 5.87, "gamma": 90.0}}}, "ground_state": {"method": "r²SCAN+U", "program": "dft", "energy_above_hull_meV_per_atom": 55, "magnetic_order": "antiferromagnetic"}, "notes_on_the_results": {"notes": ["The slab, or the cell that it's set against, may not have kept the crystal's state of spins and orbitals, since the slab has under a quarter of that cell's gap. So its figures are unreliable, and none is given as a value."], "on_the_method": {"known_error": "None applies, since it gives no value."}}, "run_times": {"this_property": ["The learned potential PET-OMat, first guess at the structure, which DFT may not use (26 atoms): 9 s on 4 vCPUs (Intel Xeon).", "The learned potential PET-OMat, screening and relaxations of candidate slabs, 5 runs: from 68 s (at most 96 atoms, 1 face) to 4.8 min (at most 200 atoms, 6 faces) on 16 vCPUs, summing to 12 min.", "r²SCAN+U single point, 3 runs (spin-polarised): from 35 s (26 atoms, 5×5×5 k-mesh) to 12 min (78 atoms, 100 k-points, cell with vacuum) on 16 vCPUs, summing to 18 min.", "r²SCAN+U single point (26 atoms, 800 k-points, spin-polarised): 6 s on one H100 GPU.", "r²SCAN+U single point, 2 runs (26 atoms, spin-polarised): 61 s (105 k-points) and 66 s (120 k-points) on 4 vCPUs (Intel Xeon).", "r²SCAN+U relaxation in a fixed cell, 7 runs (spin-polarised, cell with vacuum): from 1.9 min (52 atoms, 49 k-points, 3 steps) to 8.1 min (130 atoms, 12 k-points, 6 steps) on 16 vCPUs (AMD EPYC), summing to 32 min.", "r²SCAN+U single point, 13 runs (spin-polarised): from 47 s (52 atoms, 16 k-points, cell with vacuum) to 26 min (130 atoms, 60 k-points, cell with vacuum) on 16 vCPUs (AMD EPYC), summing to 75 min.", "HSE06 single point with band energies (26 atoms, 24 k-points, bands at 3 k-points, spin-polarised): 65 s on 16 vCPUs (AMD EPYC).", "r²SCAN+U single point with band energies, 2 runs (26 atoms, bands at 1 k-point, spin-polarised): 14 s (24 k-points) and 61 s (72 k-points) on 4 vCPUs (AMD EPYC).", "HSE06 single point, 3 runs (spin-polarised, cell with vacuum): from 8.0 min (78 atoms, 6 k-points) to 9.9 min (52 atoms, 16 k-points) on 16 vCPUs (AMD EPYC), summing to 26 min.", "r²SCAN+U single point with band energies, 2 runs (130 atoms, 15 k-points, spin-polarised, cell with vacuum): 7.7 min (bands at 18 k-points) and 11 min (bands at 22 k-points) on 16 vCPUs (AMD EPYC).", "Together these used 49 vCPU-hours and 6 s of an H100.", "These runs were for 4 cuts of its faces together."]}}